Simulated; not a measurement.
{"formula": "ZrCu", "space_group": "Cm", "property": "electron–phonon coupling and superconductivity", "method": {"name": "An attempt at harmonic phonons and their coupling to the electrons by linear response in r²SCAN, without spin–orbit coupling", "program": "dft", "known_error": "In our tests, several metals that have been made had an imaginary phonon in PBEsol, and of the 48 that didn't, three had one in r²SCAN."}, "notes": ["The run wasn't on the structure given, but on the one to which it relaxes again in r²SCAN without moments."], "caution": "The crystal's structure or ground state is in some doubt; see the notes after the results.", "values": {"electron_phonon_coupling_lambda": null, "superconducting_temperature_K": null}, "structure": {"cell": {"a": 6.57, "b": 8.228, "c": 5.27, "beta": 102.96}, "sites": [["Zr", "2a", 0, 0, 0], ["Zr", "2a", 0.4974, 0, 0.0306], ["Zr", "4b", 0.1344, 0.2785, 0.6106], ["Cu", "2a", 0.3053, 0, 0.4727], ["Cu", "2a", 0.8922, 0, 0.4578], ["Cu", "4b", 0.2866, 0.2505, 0.1704]], "relaxed_in": "r²SCAN", "starting_structure": "a calculated one from the Materials Project"}, "ground_state": {"method": "r²SCAN", "program": "dft", "energy_above_hull_meV_per_atom": 21, "magnetic_order": "ferromagnetic", "kind_of_order_is_decided_in_this_method": false}, "notes_on_the_results": {"notes": ["No value is given. The ground state has moments, which a run in PBEsol didn't keep, and this calculation is of the crystal without them.", "In r²SCAN it has an imaginary harmonic phonon, of 7.8i meV at Γ. The crystal may distort, or be held by its atoms' own motion, or the functional may be wrong. In that phonon, Cu has 64% of the atoms' mean square displacement and Zr 36%. That displacement is 68% in the plane of a and c and 32% along b. Of the mean square motion between Cu and its nearest neighbours (Zr and Cu), 2% is along the bonds and the rest across them.", "The remaining notes are on the crystal's structure and ground state.", "The magnetic order is undecided, since the lowest states are too close to rank with confidence. DFT often gives a metal weak moments that the real one lacks, so this one's may not be real."]}, "run_times": {"this_property": ["r²SCAN single point (8 atoms, 75 k-points): 8 s on 4 vCPUs (AMD EPYC).", "r²SCAN single point (8 atoms, 640 k-points): 17 s on 16 vCPUs (AMD EPYC).", "r²SCAN relaxation (8 atoms, 270 k-points, 4 steps): 18 s on 16 vCPUs (AMD EPYC).", "r²SCAN DFPT electron–phonon coupling with its ground state, Boltzmann resistivity and Eliashberg equations, stopped early after an imaginary phonon (8 atoms, 324 k-points, 12-point q-mesh): 4.0 min on 60 vCPUs (AMD EPYC).", "Together these used 4.1 vCPU-hours."]}}